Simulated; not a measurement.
{"formula": "RbPuSbO6", "space_group": "Imma", "property": "magnetic ordering temperature, exchange couplings and magnons", "method": {"name": "r²SCAN fit to collinear orders' energies, with a classical Monte Carlo", "program": "The DFT code and UppASD 6.0.2", "known_error": "Our tests had too few crystals with such spins to give its error."}, "notes": ["The couplings are from the energies of collinear orders, with the relaxed crystal held. 14 runs were made, in cells of up to 36 atoms. The k-meshes have 32 to 72 points.", "The Curie–Weiss temperature is much rougher than an ordering temperature, and can have the wrong sign where couplings compete.", "With the same couplings, quantum spins S would have mean-field and Curie–Weiss temperatures (S + 1)/S times as large as these classical ones.", "The remaining notes are on the crystal's structure and ground state.", "A partly filled 5f shell has several states in r²SCAN, and a calculation can end in one that is up to 0.1 eV per atom above the lowest, with another gap and another ranking of the magnetic orders.", "r²SCAN puts the filled 5f levels of plutonium too high and the empty ones too low, so the real gap may be much wider than r²SCAN's, as it was by 1.5 to 2 eV in our tests of three dioxides.", "The ground state's two gaps alone don't show whether spin–orbit coupling has inverted the bands.", "With spin–orbit coupling a gap in r²SCAN is usually too narrow, unless the bands are inverted, so it needn't be nearer the real one than the gap without.", "r²SCAN can choose the wrong magnetic order, or give one to a crystal that really has none."], "caution": "Some of these results are doubtful; see the notes after them.", "structure": {"cell": {"a": 7.26, "b": 7.761, "c": 10.686}, "sites": [["Rb", "4e", 0, 0.25, 0.6069], ["Pu", "4a", 0, 0, 0], ["Sb", "4c", 0.25, 0.25, 0.25], ["O", "4e", 0, 0.25, 0.318], ["O", "4e", 0, 0.25, 0.9287], ["O", "16j", 0.1984, 0.0651, 0.1259]], "relaxed_in": "r²SCAN", "starting_structure": "a calculated one from the Alexandria database"}, "values": {"neel_temperature_K": null}, "ground_state": {"method": "r²SCAN", "program": "dft", "energy_above_hull_meV_per_atom": 64, "magnetic_order": "antiferromagnetic"}, "notes_on_the_results": {"notes": ["Because of the f moments of Pu, none of the figures below is given as a value.", "They are fitted to E = −Σ J e·e over pairs of unit vectors, so a positive J favours parallel spins. There are 6 couplings, out to 7.8 Å, which take in those of longer bonds. Of the couplings, 4 are too small to tell from none, and taken as none. The fit misses the energies by 0.29 meV per spin, where those energies span 8.1 meV per spin. So large a misfit could hide weak couplings that matter, so the results are rough. The spins are Pu 2.0 μB, by the orders' net moments. Spin–orbit coupling is left out, and the functional describes the f moments of Pu badly, so what follows may be far from the truth.", "The chief couplings in meV, each with the first atom's number of such neighbours and how their spins lie: Pu–Pu −3.29 (2 at 3.88 Å, opposed), −0.26 (4 at 6.46 Å, opposed).", "All of one atom's couplings add up to: Pu +7.63 meV. In such a sum each counts as positive where it favours this order. In the model, parallel spins lie 7.6 meV per spin above this order, with the structure held.", "In the model this order is stable against every small turn, so no spiral, canting or other order lies lower.", "In a classical Monte Carlo (UppASD) it orders at 14 K, against 30 K in mean field. The Curie–Weiss temperature is −30 K for these classical spins.", "Magnons, by UppASD's linear spin-wave theory without anisotropy: their band is 7.6 meV wide, and long waves travel at 4.2 km/s in the fastest direction and 1.6 in the slowest.", "The remaining notes are on the crystal's structure and ground state.", "The ground state's moments on plutonium are the spins alone, without the orbital moments that spin–orbit coupling brings. The real moments on plutonium, and their order, may be quite different, or they may vanish."]}, "run_times": {"this_property": ["r²SCAN single point, 13 runs (spin-polarised): from 41 s (36 atoms, 36 k-points) to 1.9 min (36 atoms, 32 k-points) on 16 vCPUs (Intel Xeon), summing to 15 min.", "r²SCAN single point (18 atoms, 72 k-points, spin-polarised): 86 s on 4 vCPUs (Intel Xeon).", "UppASD, classical Heisenberg Monte Carlo temperature scan with the model's ground state and spin waves (2 spins and 6 couplings per cell, supercells of some thousands of spins): 24 s on 16 vCPUs (AMD EPYC).", "Together these used 4.1 vCPU-hours."]}}